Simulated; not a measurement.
{"formula": "CaZnSi2O6", "space_group": "C2/c", "property": "orbital make-up of the electronic states", "method": {"name": "r²SCAN, with Löwdin's projections of the states", "program": "our DFT code", "known_error": "In our tests on 61 crystals, our DFT code and VASP agreed within 0.05 eV on a centre and 1 point on a share nine times in ten, but another choice of orbitals often changes a share by 10 to 60% of itself, and typically moves a centre by 0.1 eV, or by 0.3 for an early metal's d and 0.7 for a metal's p."}, "notes": ["Our DFT code projects the states on free atoms' orbitals, made orthogonal by Löwdin's method, and our own script averages over energy, so counts and shares are approximate.", "A shell's centre is the mean energy of the middle 80% of its filled states, over all its element's atoms, and its marks are the means around their 10% and 90% points. Its count includes its share of the bonds, so a formally empty shell has one too.", "What a shell has below the lowest energy that is counted, as in the 2s bands of N, O and F, is left out, so its count can be short.", "In our tests against measurement (in arXiv:1505.05245 and arXiv:2007.11150), r²SCAN put the d states of Zn and Cd 1.6 to 3.2 eV too high.", "Energies are from the valence-band top, and states are counted down to −12 eV, or −17 for Zn 3d. A shell may have gaps between its marks, so its centre is a mean and needn't be a level. Weight in a distant band can pull a mark far out, and the centre too.", "The shares of the highest filled and the lowest empty state are means over any states that are degenerate with them. Those within 0.3 eV can differ, since a flatter band nearby can outweigh that state.", "The empty d shell of Ca is projected on for the shares, and not for the counts.", "The d shell of Ca is wide enough to take in part of the neighbours' states, so its weight in the filled states can be too high.", "The remaining notes are on the crystal's structure and ground state.", "The gap in r²SCAN is typically 20 to 30% too narrow, by our tests."], "caution": "Some of these results are doubtful; see the notes after them.", "values": {"filled_shells": {"Zn 3d": {"electrons_per_atom": 10.0, "centre_eV": -3.54, "lower_mark_eV": -4.9, "upper_mark_eV": -1.3}, "Si 3p": {"electrons_per_atom": 0.9, "centre_eV": -4.7, "lower_mark_eV": -7.3, "upper_mark_eV": -1.6}, "O 2p": {"electrons_per_atom": 5.2, "centre_eV": -2.94, "lower_mark_eV": -6.2, "upper_mark_eV": -0.6}}, "shares_within_0.3_eV_of_the_valence_band_top_percent": {"O 2p": 77, "Zn 3d": 19, "Si 3p": 1, "Ca 3d": 1, "the rest": 2}, "shares_within_0.3_eV_of_the_conduction_band_bottom_percent": {"Ca 3d": 3, "O 2p": 3, "Si 3p": 1, "the rest": 92}, "shares_of_the_highest_filled_state_percent": {"O 2p": 84, "Zn 3d": 13, "Si 3p": 1, "the rest": 2}, "shares_of_the_lowest_empty_state_percent": {"Ca 3d": 3, "O 2p": 1, "the rest": 95}}, "structure": {"cell": {"a": 9.815, "b": 8.949, "c": 5.257, "beta": 105.94}, "sites": [["Ca", "4e", 0, 0.201, 0.25], ["Zn", "4e", 0, 0.5943, 0.25], ["Si", "8f", 0.2135, 0.0927, 0.7698], ["O", "8f", 0.1164, 0.4111, 0.1441], ["O", "8f", 0.1396, 0.2492, 0.6777], ["O", "8f", 0.1499, 0.0185, 0.0048]], "relaxed_in": "r²SCAN", "starting_structure": "a measured one from the Crystallography Open Database"}, "ground_state": {"method": "r²SCAN", "program": "our DFT code", "energy_above_hull_meV_per_atom": 10, "magnetic_order": "none"}, "notes_on_the_results": {"notes": ["The rest of the states lies in shells that aren't named, such as most elements' outer s, or in no orbital, as between the atoms. At the conduction-band bottom it is so large that the named shells are a poor description. Most metals' empty p shells aren't projected on, so their neighbours' counts and shares take in part of that weight."]}, "run_times": {"this_property": ["Our DFT code, r²SCAN single point with density of states, 2 runs (20 atoms, 80 k-points, 891-point k-mesh for the density of states): 16 to 26 s each on 16 vCPUs.", "Of these, the runs added for the analysis of the shells used 6.9 vCPU-minutes.", "Of these, the runs added for the analysis of the band edges used 4.3 vCPU-minutes."]}}